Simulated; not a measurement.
{"formula": "Cs3CaMg2Cl9", "space_group": "P-3m1", "property": "orbital make-up of the electronic states", "method": {"name": "r²SCAN+rVV10, with Löwdin's projections of the states", "program": "our DFT code", "known_error": "In our tests on 61 crystals, our DFT code and VASP agreed within 0.05 eV on a centre and 1 point on a share nine times in ten, but another choice of orbitals often changes a share by 10 to 60% of itself, and typically moves a centre by 0.1 eV, or by 0.3 for an early metal's d and 0.7 for a metal's p."}, "notes": ["Our DFT code projects the states on free atoms' orbitals, made orthogonal by Löwdin's method, and our own script averages over energy, so counts and shares are approximate.", "A shell's centre is the mean energy of the middle 80% of its filled states, over all its element's atoms, and its marks are the means around their 10% and 90% points. Its count includes its share of the bonds, so a formally empty shell has one too.", "Energies are from the valence-band top, and states are counted down to −17 eV. A shell may have gaps between its marks, so its centre is a mean and needn't be a level. Weight in a distant band can pull a mark far out, and the centre too.", "The shares of the highest filled and the lowest empty state are means over any states that are degenerate with them. Those within 0.3 eV can differ, since a flatter band nearby can outweigh that state.", "The empty d shell of Ca is projected on for the shares, and not for the counts.", "The empty d shell of Cs isn't projected on, so the other atoms' shares take in part of that weight.", "The d shell of Ca is wide enough to take in part of the neighbours' states, so its weight in the filled states can be too high.", "These states are calculated without spin–orbit coupling, which would split Cs 5p.", "The remaining notes are on the crystal's structure and ground state.", "The gap of a halide in r²SCAN+rVV10 is typically 25 to 35% too narrow, by our tests."], "caution": "Some of these results are doubtful; see the notes after them.", "values": {"filled_shells": {"Cs 5p": {"electrons_per_atom": 6.0, "centre_eV": -5.73, "lower_mark_eV": -5.8, "upper_mark_eV": -5.3}, "Cl 3p": {"electrons_per_atom": 5.8, "centre_eV": -1.2, "lower_mark_eV": -2.7, "upper_mark_eV": -0.3}}, "shares_within_0.3_eV_of_the_valence_band_top_percent": {"Cl 3p": 99, "the rest": 1}, "shares_within_0.3_eV_of_the_conduction_band_bottom_percent": {"Cl 3p": 4, "Ca 3d": 3, "the rest": 93}, "shares_of_the_highest_filled_state_percent": {"Cl 3p": 100}, "shares_of_the_lowest_empty_state_percent": {"Ca 3d": 2, "Cl 3p": 2, "the rest": 96}}, "structure": {"cell": {"a": 7.268, "c": 8.917}, "sites": [["Cs", "1a", 0, 0, 0], ["Cs", "2d", "1/3", "2/3", 0.3321], ["Ca", "1b", 0, 0, 0.5], ["Mg", "2d", "1/3", "2/3", 0.8411], ["Cl", "3e", 0.5, 0, 0], ["Cl", "6i", 0.1732, 0.8268, 0.6764]], "relaxed_in": "r²SCAN+rVV10", "starting_structure": "a calculated one from the Alexandria database"}, "ground_state": {"method": "r²SCAN+rVV10", "program": "our DFT code", "energy_above_hull_meV_per_atom": 6, "magnetic_order": "none"}, "notes_on_the_results": {"notes": ["The highest energy at which Cs 5p holds most of the states is −5.54 eV, and the next band begins 1.55 eV above that.", "The rest of the states lies in shells that aren't named, such as most elements' outer s, or in no orbital, as between the atoms. At the conduction-band bottom it is so large that the named shells are a poor description. Most metals' empty p shells aren't projected on, so their neighbours' counts and shares take in part of that weight."]}, "run_times": {"this_property": ["Our DFT code, r²SCAN+rVV10 single point with density of states, 2 runs (15 atoms, 48 k-points, 567-point k-mesh for the density of states): 26 to 33 s each on 16 vCPUs (Intel Xeon).", "Of these, the runs added for the analysis of the shells (methods run: r²SCAN+rVV10) used 6.9 vCPU-minutes.", "Of these, the runs added for the analysis of the band edges (methods run: r²SCAN+rVV10) used 8.8 vCPU-minutes.", "A calculation may also rest on runs that weren't added for it."]}}